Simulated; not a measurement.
{"formula": "Y2PdPtSb2", "space_group": "Pm", "property": "orbital make-up of the electronic states", "method": {"name": "r²SCAN, with Löwdin's projections of the states", "program": "our DFT code", "known_error": "In our tests on 61 crystals, our DFT code and VASP agreed within 0.05 eV on a centre and 1 point on a share nine times in ten, but another choice of orbitals often changes a share by 10 to 60% of itself, and typically moves a centre by 0.1 eV, or by 0.3 for an early metal's d and 0.7 for a metal's p."}, "notes": ["Our DFT code projects the states on free atoms' orbitals, made orthogonal by Löwdin's method, and our own script averages over energy, so counts and shares are approximate.", "A shell's centre is the mean energy of the middle 80% of its filled states, over all its element's atoms, and its marks are the means around their 10% and 90% points. Its count includes its share of the bonds, so a formally empty shell has one too.", "Energies are from the valence-band top, and states are counted down to −12 eV, or −17 for Y 4d, Sb 5s and Sb 5p. A shell may have gaps between its marks, so its centre is a mean and needn't be a level. Weight in a distant band can pull a mark far out, and the centre too.", "The shares of the highest filled and the lowest empty state are means over any states that are degenerate with them. Those within 0.3 eV can differ, since a flatter band nearby can outweigh that state.", "The rest of the states lies in shells that aren't named, such as most elements' outer s, or in no orbital, as between the atoms. Most metals' empty p shells aren't projected on, so their neighbours' counts and shares take in part of that weight.", "The d shell of Y is wide enough to take in part of the neighbours' states, so its weight in the filled states can be too high.", "These states are calculated without spin–orbit coupling, which would split Pt 5d and Sb 5p, and could mix or swap the make-up of the band edges.", "The remaining notes are on the crystal's structure and ground state.", "The ground state's band edges weren't searched for again with spin–orbit coupling, so its gap with that may be too wide. The ground state's two gaps alone don't show whether spin–orbit coupling has inverted the bands.", "With spin–orbit coupling a gap in r²SCAN is usually too narrow, unless the bands are inverted, so it needn't be nearer the real one than the gap without."], "caution": "The crystal's structure or ground state is in some doubt; see the notes after the results.", "values": {"filled_shells": {"Y 4d": {"electrons_per_atom": 2.1, "centre_eV": -2.97, "lower_mark_eV": null, "upper_mark_eV": -1.0}, "Pd 4d": {"electrons_per_atom": 9.3, "centre_eV": -3.81, "lower_mark_eV": -4.8, "upper_mark_eV": -2.5}, "Pt 5d": {"electrons_per_atom": 9.0, "centre_eV": -3.86, "lower_mark_eV": -5.0, "upper_mark_eV": -2.2}, "Sb 5s": {"electrons_per_atom": 1.5, "centre_eV": -10.14, "lower_mark_eV": -10.7, "upper_mark_eV": -6.2}, "Sb 5p": {"electrons_per_atom": 3.7, "centre_eV": -3.33, "lower_mark_eV": -5.5, "upper_mark_eV": -1.3}}, "shares_within_0.3_eV_of_the_valence_band_top_percent": {"Y 4d": 60, "Sb 5p": 27, "Pt 5d": 3, "Pd 4d": 3, "the rest": 7}, "shares_within_0.3_eV_of_the_conduction_band_bottom_percent": {"Y 4d": 51, "Sb 5p": 20, "Pd 4d": 11, "Pt 5d": 10, "Sb 5s": 1, "the rest": 7}, "shares_of_the_highest_filled_state_percent": {"Y 4d": 70, "Sb 5p": 20, "Pt 5d": 1, "Pd 4d": 1, "the rest": 7}, "shares_of_the_lowest_empty_state_percent": {"Y 4d": 51, "Sb 5p": 21, "Pd 4d": 13, "Pt 5d": 10, "the rest": 5}}, "structure": {"cell": {"a": 8.059, "b": 4.652, "c": 15.432, "beta": 100.02}, "sites": [["Y", "1a", 0, 0, 0], ["Y", "1a", 0.2505, 0, 0.7483], ["Y", "1a", 0.5, 0, 0.499], ["Y", "1a", 0.7491, 0, 0.2489], ["Y", "1b", -0.0005, 0.5, 0.4993], ["Y", "1b", 0.2502, 0.5, 0.2486], ["Y", "1b", 0.5004, 0.5, 0.9998], ["Y", "1b", 0.7491, 0.5, 0.7488], ["Pd", "1a", 0.0623, 0, 0.1879], ["Pd", "1a", 0.5629, 0, 0.6865], ["Pd", "1a", 0.8131, 0, 0.4364], ["Pd", "1b", 0.563, 0.5, 0.1872], ["Pt", "1a", 0.3109, 0, 0.9352], ["Pt", "1b", 0.062, 0.5, 0.6875], ["Pt", "1b", 0.3109, 0.5, 0.4361], ["Pt", "1b", 0.813, 0.5, 0.9354], ["Sb", "1a", 0.1247, 0, 0.3741], ["Sb", "1a", 0.3748, 0, 0.1241], ["Sb", "1a", 0.6248, 0, 0.8744], ["Sb", "1a", 0.8748, 0, 0.6241], ["Sb", "1b", 0.1251, 0.5, 0.8742], ["Sb", "1b", 0.3746, 0.5, 0.6236], ["Sb", "1b", 0.6247, 0.5, 0.3742], ["Sb", "1b", 0.8749, 0.5, 0.1245]], "relaxed_in": "r²SCAN", "starting_structure": "a calculated one from the Open Quantum Materials Database"}, "ground_state": {"method": "r²SCAN", "program": "our DFT code", "energy_above_hull_meV_per_atom": 1, "magnetic_order": "none"}, "notes_on_the_results": {"notes": ["Part of Y 4d lies far down, among the s bands, which pull its lower mark down to −7.3 eV, so that isn't given as a value.", "The remaining notes are on the crystal's structure and ground state.", "Without spin–orbit coupling, a narrow gap in r²SCAN of a compound of Sb, Te, Hg or Tl can be too wide as well as too narrow."]}, "run_times": {"this_property": ["Our DFT code, r²SCAN single point with density of states (24 atoms, 84 k-points, 336-point k-mesh for the density of states): 4.6 min on 16 vCPUs (Intel Xeon)."]}}